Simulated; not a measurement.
{"formula": "AgInSnSe3", "space_group": "Cmcm", "property": "band gap", "method": {"name": "HSE06, without phonons or spin–orbit coupling, but for the values that name the coupling", "program": "dft", "known_error": "In our tests on 80 compounds of Cu or Ag, HSE06 missed the measured gap by 0.35 eV on average, and was usually too narrow."}, "notes": ["HSE06's band edges were sought on its k-mesh, at points where the ground state's bands lie at or near their edges, and where its own levels pointed to a narrower gap. So a place that symmetry doesn't fix is usually taken from those bands, and is only rough.", "The change that spin–orbit coupling makes to the gap is from HSE06 made self-consistent with it.", "Coordinates of k are in the reciprocal axes of the conventional cell."], "structure": {"cell": {"a": 3.923, "b": 13.795, "c": 10.978}, "sites": [["Ag", "4c", 0, 0.343, 0.25], ["In", "4a", 0, 0, 0], ["Sn", "4c", 0, 0.6805, 0.25], ["Se", "4c", 0, 0.0409, 0.25], ["Se", "8f", 0, 0.3643, 0.0191]], "relaxed_in": "r²SCAN+rVV10", "starting_structure": "a calculated one from the Open Quantum Materials Database"}, "values": {"band_gap_eV": 1.09, "gap_type": "indirect", "valence_top_at": "near k = (0.07, 0, 0.26)", "conduction_bottom_at": "Γ", "least_direct_gap_eV": 1.23, "least_direct_gap_at": "near k = (0, 0, 0.17)", "band_gap_with_spin_orbit_eV": 1.08, "least_direct_gap_with_spin_orbit_eV": 1.23}, "ground_state": {"method": "r²SCAN+rVV10", "program": "dft", "energy_above_hull_meV_per_atom": 44, "band_gap_eV": 0.77, "band_gap_with_spin_orbit_eV": 0.76, "magnetic_order": "none"}, "notes_on_the_results": {"notes": ["At their nearest, the two edges' k-points lie 0.18 Å⁻¹ apart."]}, "run_times": {"this_property": ["HSE06 single point with band energies, 2 runs (12 atoms): 14 s (12 k-points, bands at 2 k-points) and 53 s (81 k-points, bands at 11 k-points) on 16 vCPUs (AMD EPYC).", "HSE06 single point (12 atoms, 81 k-points): 31 s on 16 vCPUs (AMD EPYC).", "HSE06+SOC single point with band energies (12 atoms, 12 k-points, bands at 2 k-points): 40 s on 32 vCPUs (AMD EPYC).", "Together these used 47 vCPU-minutes."]}}